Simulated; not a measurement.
{"formula": "Ti2InC", "space_group": "P6_3/mmc", "property": "the elastic constants, and the bulk, shear and Young's moduli, in a hybrid", "method": {"name": "small strains in a hybrid, starting from the crystal as relaxed in PBE0", "program": "dft", "run_in": "PBE0", "as_run": ["The DFT code strained the relaxed crystal in PBE0. Its stresses are corrected for a coarse k-mesh by runs of r²SCAN. r²SCAN has next to no gap there, so that correction is rough. With unscreened exchange a metal's shear constants may be further off."], "in_general": "The crystal is strained slightly along each independent direction, in the hybrid that relaxed it and its own magnetic order. Each cell's atoms are relaxed on a coarse k-mesh, and r²SCAN's change of stress on a fine one corrects for that, except in a magnetic or correlated insulator, or where a strain nearly closes r²SCAN's gap. The moduli are Hill's means at 0 K. The DFT code relaxes the crystal and each strained cell's atoms, and gives the stresses. Our own scripts combine them and fit the constants.", "caveats": ["Those differ slightly, which adds to the error of any difference between the runs, and can by itself fail a check."]}, "caution": "Some of these results are doubtful; see the notes after them.", "values": {"bulk_modulus_in_GPa": 145, "shear_modulus_in_GPa": 113, "Young's_modulus_in_GPa": 269}, "structure": {"cell": {"a": 3.114, "c": 14.116}, "sites": [["Ti", "4f", "1/3", "2/3", 0.5778], ["In", "2c", "1/3", "2/3", 0.25], ["C", "2a", 0, 0, 0]], "relaxed_in": "PBE0", "starting_structure": "a calculated one from the Materials Project"}, "notes_on_the_results": {"notes": ["The DFT code strained the relaxed crystal in PBE0. Its stresses are corrected for a coarse k-mesh by runs of r²SCAN. r²SCAN has next to no gap there, so that correction is rough. With unscreened exchange a metal's shear constants may be further off.", "Elastic constants in GPa (atoms relaxed under strains of about 2%, x along a and y in the plane of a and b): C₁₁ = 324, C₁₂ = 78.6, C₁₃ = 56.5, C₃₃ = 284, C₄₄ = 99.3.", "A polycrystal, by Hill's mean: bulk modulus 145 GPa, shear modulus 113 GPa, Young's modulus 269 GPa, Poisson's ratio 0.19.", "With 162 k-points on the coarse mesh in place of 128, the bulk and shear moduli are 146 and 116 GPa, and single strains' stiffnesses move by up to 8%.", "Held at the hybrid's lattice and not its own, and with its atoms relaxed, r²SCAN gives a bulk modulus of 147 GPa and a shear modulus of 110 GPa."], "on_the_method": {"caveats": ["With 162 k-points on the coarse mesh in place of 128, the bulk and shear moduli are 146 and 116 GPa, and single strains' stiffnesses move by up to 8%."]}}, "run_times": {"this_calculation": ["r²SCAN relaxation in a fixed cell for the elastic constants, 5 runs (8 atoms, 2,420 k-points): from 11 s (3 steps) to 2.3 min (5 steps) on 16 vCPUs, summing to 4.2 min.", "PBE0 relaxation in a fixed cell for the elastic constants, 4 runs (8 atoms, 128 k-points): from 48 s (3 steps) to 3.6 min (5 steps) on 16 vCPUs, summing to 8.1 min.", "r²SCAN single point for the elastic constants, 8 runs (8 atoms): from 6 s to 14 s (both of those: 162 k-points) on 4 vCPUs (Intel Xeon), summing to 82 s.", "r²SCAN single point for the elastic constants, 2 runs (8 atoms, 2,420 k-points): 21 to 23 s each on 4 vCPUs (Intel Xeon).", "r²SCAN single point for the elastic constants, 2 runs (8 atoms, 2,420 k-points): 26 to 27 s each on 16 vCPUs (Intel Xeon).", "PBE0 single point for the elastic constants, 4 runs (8 atoms, 162 k-points): 31 s to 1.7 min each on 16 vCPUs, summing to 4.0 min.", "Together these used 4.7 vCPU-hours."]}}